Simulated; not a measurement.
{"formula": "CaZnGa", "space_group": "P-6m2", "property": "orbital make-up of the electronic states", "method": {"name": "r²SCAN, with Löwdin's projections of the states", "program": "our DFT code", "known_error": "In our tests on 61 crystals, our DFT code and VASP agreed within 0.05 eV on a centre and 1 point on a share nine times in ten, but another choice of orbitals often changes a share by 10 to 60% of itself, and typically moves a centre by 0.1 eV, or by 0.3 for an early metal's d and 0.7 for a metal's p."}, "notes": ["Our DFT code projects the states on free atoms' orbitals, made orthogonal by Löwdin's method, and our own script averages over energy, so counts and shares are approximate.", "A shell's centre is the mean energy of the middle 80% of its filled states, over all its element's atoms, and its marks are the means around their 10% and 90% points. Its count includes its share of the bonds, so a formally empty shell has one too.", "In our tests against measurement (in arXiv:1505.05245 and arXiv:2007.11150), r²SCAN put the d states of Zn and Cd 1.6 to 3.2 eV too high.", "Energies are from the Fermi level, and states are counted down to −17 eV. A shell may have gaps between its marks, so its centre is a mean and needn't be a level. Weight in a distant band can pull a mark far out, and the centre too.", "Densities of states are of both spins, and are converged to about 5%, except beside narrow peaks and in dips. Those at the Fermi level are averaged over about 0.1 eV, so beside a steep edge they take in its tail.", "The rest of the states lies in shells that aren't named, such as most elements' outer s, or in no orbital, as between the atoms. Most metals' empty p shells aren't projected on, so their neighbours' counts and shares take in part of that weight.", "The empty d shell of Ca is projected on for the shares, and not for the counts.", "The d shell of Ca is wide enough to take in part of the neighbours' states, so its weight at the Fermi level can be too high."], "caution": "The crystal's structure or ground state is in some doubt; see the notes after the results.", "values": {"filled_shells": {"Zn 3d": {"electrons_per_atom": 10.0, "centre_eV": -7.4, "lower_mark_eV": -7.6, "upper_mark_eV": -7.2}, "Ga 4s": {"electrons_per_atom": 1.6, "centre_eV": -6.19, "lower_mark_eV": -8.1, "upper_mark_eV": -2.5}, "Ga 4p": {"electrons_per_atom": 3.3, "centre_eV": -1.93, "lower_mark_eV": -5.1, "upper_mark_eV": -0.5}}, "states_at_the_fermi_level_per_eV_per_atom": 0.38, "mean_states_per_eV_per_atom_in_ranges_from_the_fermi_level": {"−1.5 to 0 eV": 0.49, "−0.3 to 0 eV": 0.4, "0 to 0.3 eV": 0.35, "0 to 1.5 eV": 0.39}, "shares_at_the_fermi_level_percent": {"Ga 4p": 40, "Ca 3d": 36, "Ga 4s": 2, "Zn 3d": 1, "the rest": 21}, "states_at_the_fermi_level_per_eV_per_atom_of_its_element": {"Ca 3d": 0.41, "Zn 3d": 0.009, "Ga 4s": 0.019, "Ga 4p": 0.45}}, "structure": {"cell": {"a": 4.46, "c": 3.681}, "sites": [["Ca", "1a", 0, 0, 0], ["Zn", "1d", "1/3", "2/3", 0.5], ["Ga", "1f", "2/3", "1/3", 0.5]], "relaxed_in": "r²SCAN", "starting_structure": "a calculated one from the Alexandria database"}, "ground_state": {"method": "r²SCAN", "program": "our DFT code", "energy_above_hull_meV_per_atom": 23, "magnetic_order": "none"}, "notes_on_the_results": {"notes": ["Within 1.5 eV of the Fermi level the density of states, per eV and atom and averaged over about 0.1 eV, is highest (0.66) at −0.95 eV. It stays above half of that from −1.98 to +0.28 eV, which reaches beyond those 1.5 eV. Within 1.5 eV of the Fermi level it is lowest (0.32) at +0.35 eV.", "The remaining notes are on the crystal's structure and ground state.", "The crystal lies 23 meV per atom above another structure of this formula, one from our own calculations in space group Imm2."]}, "run_times": {"this_property": ["Our DFT code, r²SCAN single point with density of states, 2 runs (3 atoms, 810 k-points, 5,202-point k-mesh for the density of states): 27 to 38 s each on 4 vCPUs (Intel Xeon).", "Of these, the runs added for the analysis of the shells (methods run: r²SCAN) used 1.8 vCPU-minutes.", "Of these, the runs added for the analysis of the Fermi level (methods run: r²SCAN) used 2.5 vCPU-minutes.", "A calculation may also rest on runs that weren't added for it."]}}